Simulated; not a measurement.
{"series": "Selective deposition: HfCp₂Me₂ [bis(cyclopentadienyl)dimethylhafnium] on a layer of EtOH [ethanol] on each surface", "what_changes": "the surface", "about": "These values are gathered from the members' own records, and the series may have further members that aren't given here. A pair of members is compared in the methods that have both. The methods disagree on it if two put it in opposite orders, each by more than any stated margin, and it's otherwise too close to tell if one is within that margin. Signs are counted likewise. A percentage is null where the mean size is within the margin. Agreement between methods doesn't show that they're right.", "quantities": [{"quantity": "the whole precursor's adsorption energy on the full layer, in eV", "methods_and_checks": ["Plane-wave PAW DFT on slabs in the DFT code. Learned potentials proposed the structures, r²SCAN+rVV10 converged them, and any other method is a single point on those. Energies have no zero-point terms. Each member has the fastest of its searched reactions, by transition-state theory at 250 °C and 10 Pa, so the sort can change along the series. A product can fall back until its by-product leaves, or until a further step uses it up, which is assumed to take a second. An H atom that splits off an arriving molecule on a metal is assumed not to return. The layer is one packing in a small periodic cell, on an ideal slab, and a missing molecule repeats in every cell. A real layer has a range of gaps, and boundaries and dirt, and can spread aside to make room. A co-reactant can also change it, as by hydrolysing a silane's remaining ligands. So these numbers don't say whether a real film grows. No barrier in a layer has been checked against a measurement. Forty cases on layers were searched again, from another seed and with twice the effort. In r²SCAN+rVV10, 76 bound states moved by 0.06 eV on average (5% of the binding), and three were lower by 0.2 to 0.9 eV. 126 reactions' tops moved by 0.15 eV (13% of their mean distance from the gas's level): 12 were lower by 0.2 to 1.3 eV, and 14 higher by 0.2 to 1.0. So the fastest rate at 250 °C moved over a hundredfold on 17 of 75 faces. Both searches share their potentials and their rules for sites, and can miss the same path. These are calculated steps on ideal slabs, and no forecast of whether or where a film grows, even where the methods agree. A rule that we built on such steps called 22 of 50 published cases of selective deposition rightly (44%), where always saying “no selectivity” gets 25."], "members": [{"member": "bare Cu(111)", "r²SCAN+rVV10": -0.58, "rev-vdW-DF2": -0.49, "optB88-vdW": -0.73}, {"member": "bare W(110)", "r²SCAN+rVV10": -0.61, "rev-vdW-DF2": -0.54, "optB88-vdW": -0.78}]}, {"quantity": "the energy of the fastest reaction's top on the full layer, from the reactants, in eV"}, {"quantity": "the whole precursor's adsorption energy on the layer with one molecule missing, in eV", "methods_and_checks": ["Plane-wave PAW DFT on slabs in the DFT code. Learned potentials proposed the structures, r²SCAN+rVV10 converged them, and any other method is a single point on those. Energies have no zero-point terms. Each member has the fastest of its searched reactions, by transition-state theory at 250 °C and 10 Pa, so the sort can change along the series. A product can fall back until its by-product leaves, or until a further step uses it up, which is assumed to take a second. An H atom that splits off an arriving molecule on a metal is assumed not to return. The layer is one packing in a small periodic cell, on an ideal slab, and a missing molecule repeats in every cell. A real layer has a range of gaps, and boundaries and dirt, and can spread aside to make room. A co-reactant can also change it, as by hydrolysing a silane's remaining ligands. So these numbers don't say whether a real film grows. No barrier in a layer has been checked against a measurement. Forty cases on layers were searched again, from another seed and with twice the effort. In r²SCAN+rVV10, 76 bound states moved by 0.06 eV on average (5% of the binding), and three were lower by 0.2 to 0.9 eV. 126 reactions' tops moved by 0.15 eV (13% of their mean distance from the gas's level): 12 were lower by 0.2 to 1.3 eV, and 14 higher by 0.2 to 1.0. So the fastest rate at 250 °C moved over a hundredfold on 17 of 75 faces. Both searches share their potentials and their rules for sites, and can miss the same path. These are calculated steps on ideal slabs, and no forecast of whether or where a film grows, even where the methods agree. A rule that we built on such steps called 22 of 50 published cases of selective deposition rightly (44%), where always saying “no selectivity” gets 25."], "members": [{"member": "bare Cu(111)", "r²SCAN+rVV10": -0.72, "rev-vdW-DF2": -0.54, "optB88-vdW": -0.86}, {"member": "bare W(110)", "r²SCAN+rVV10": -0.7, "rev-vdW-DF2": -0.56, "optB88-vdW": -0.8}]}, {"quantity": "the energy of the fastest reaction's top on the layer with one molecule missing, from the reactants, in eV"}]}